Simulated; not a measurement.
{"formula": "Cu2SnS2", "space_group": "Pm", "property": "spontaneous polarisation and its reversal", "method": {"name": "r²SCAN, with a search for a non-polar structure from which the Berry phase could be followed, at 0 K", "program": "The DFT code, with our own scripts for that search", "known_error": "In our tests on eight crystals a second program repeated the reference's energy within about 4 meV per atom, but those references all had sound paths to their crystals, and lay less than 200 meV per atom above them."}, "notes": ["The reference was relaxed with its symmetry held, and is given with its own axes, origin and order of sites.", "The search went on to far references, which take a large shear, or a shift of over 1.2 Å for some atom or 0.56 Å as a root mean square.", "Of three far references that were found, DFT was given only the two that a learned potential, PET-OMat, chose after relaxing each itself. No value here is the potential's.", "References were sought only in the crystal's primitive cell. An antipolar order that needs a larger cell wasn't tried, and could lie far lower, even below the crystal.", "The values leave out spin–orbit coupling.", "The remaining notes are on the crystal's structure and ground state.", "r²SCAN puts Cu's and Ag's filled d levels too high, so such a compound's gap is typically 0.6 to 1.1 eV too narrow, and can close."], "structure": {"cell": {"a": 4.289, "b": 3.869, "c": 6.351, "beta": 109.23}, "sites": [["Cu", "1a", 0, 0, 0], ["Cu", "1b", 0.359, 0.5, 0.9006], ["Sn", "1a", 0.6546, 0, 0.4091], ["S", "1a", 0.4754, 0, 0.7646], ["S", "1b", 0.2089, 0.5, 0.2111]], "relaxed_in": "r²SCAN", "starting_structure": "a calculated one from the Alexandria database"}, "values": {"spontaneous_polarisation_μC_per_cm2": null, "switching_barrier_upper_bound_meV_per_atom": null, "polar_well_depth_upper_bound_meV_per_atom": 48.0, "ideal_switching_field_upper_bound_MV_per_cm": null, "reference_energy_above_the_crystal_meV_per_atom": 48.0, "reference_structure": {"space_group": "C2/m", "cell": {"a": 6.076, "b": 4.912, "c": 6.299, "beta": 104.63}, "sites": [["Cu", "4g", 0, 0.2482, 0], ["Sn", "2c", 0, 0, 0.5], ["S", "4i", 0.3119, 0, 0.2264]]}}, "ground_state": {"method": "r²SCAN", "program": "dft", "energy_above_hull_meV_per_atom": 108, "magnetic_order": "none"}, "notes_on_the_results": {"notes": ["No polarisation or barrier is given. The reference is a non-polar structure halfway to the reversed crystal, but it has no gap, or one under 0.15 eV, in r²SCAN (whose gaps are usually too narrow). Each atom is taken straight to a nearby place of its kind in the reversed copy, so routes on which a group turns far, and most on which layers slide, aren't tried.", "A far one, in space group Pmmm, lies 362 meV per atom above the crystal. It gives no polarisation, since it has no gap, or one under 0.15 eV, in r²SCAN (whose gaps are usually too narrow)."]}, "run_times": {"this_property": ["r²SCAN relaxation, 7 runs (5 atoms): from 10 s (360 k-points, 5 steps) to 33 s (1,120 k-points, 6 steps) on 16 vCPUs, summing to 1.8 min.", "r²SCAN relaxation (5 atoms, 200 k-points, 9 steps): 36 s on 4 vCPUs (Intel Xeon).", "The learned potential PET-OMat, screening of polarisation-switching paths (5 atoms, 3 paths): 13 s on 4 vCPUs (Intel Xeon).", "r²SCAN single point (5 atoms, 1,008 k-points): 24 s on 4 vCPUs (Intel Xeon).", "Together these used 34 vCPU-minutes."]}}